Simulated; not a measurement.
{"material": "amorphous SiO₂/largely crystalline HfO₂ with an oxide layer of 50% Ga and 50% Nb", "family": "dipole layers between amorphous silica and largely crystalline hafnia", "design": {"dopant": "Ga", "codopant": "Nb", "share": 50}, "added_cations_1e14_per_cm2": {"Ga": 3.63, "Nb": 3.63}, "method": "Learned potentials made this structure. NEP89 quenched the two films, and PET-MAD relaxed them, and then, with every mass set to 25 u, melted the middle of the stack at 5000 K, held it at 3200 K for 4.5 ps, cooled it to 1400 K in 9 ps and then to 100 K, and relaxed it. r²SCAN at 500 eV (PAW, Γ point, dipole correction) then relaxed it for up to 12 steps, towards 0.12 eV/Å. Atoms tagged 0 stayed where the potentials put them, and those tagged 2 moved as one body. The undoped stacks' and crystalline oxides' values were calculated beforehand in the DFT code, with the same PAW files. A threshold shift is the vacuum step of a blank, which is the same stack with a layer of HfO₂, less this stack's.", "check_against_measurements": "This method missed its check: for six elements, differences between mean shifts were 0.32 V off, where 0.25 was allowed and predicting no change gives 0.44. That supports a large change's direction, and not its size. The other quantities are unchecked. No measured shift was compared for Ga. No measured shift was compared for Nb.", "limits": "There is no silicon channel, gate metal or fixed charge, and the layer was put at the interface by hand. The potentials have no explicit long-range electrostatics. PET-MAD's energies favour large dipoles more than r²SCAN's do, so it probably exaggerates differences between layers. The slab's free faces can set its gap. The melt's height is fixed by an assumed volume for each oxide, which the added thickness mostly repeats.", "note": "This is one small glass. Its step scatters from glass to glass by 0.6 to 1.2 V, depending on the layer, so only the mean of many is a prediction. A state's shares are as the DFT code divides it among the atoms, and another division would give other shares.", "zero_of_the_shifts": "The blank only adds HfO₂ to HfO₂, which should shift nothing, yet its vacuum step lies 0.26 ± 0.05 V from that of the stack with no layer, for an unknown cause. So the zero of these shifts is unsure by about that much, and those from the blank were mostly more negative than the measured ones. This layer's mean shift is negative from the blank and positive from the stack with no layer, so the calculation doesn't show which way it moves a threshold.", "threshold_shift_of_all_cells_V": {"mean": -0.053, "standard_error": 0.07, "cells": 127, "mean_from_the_stack_with_no_layer": 0.209}, "r2SCAN": {"vacuum_step_hafnia_less_silica_eV": -2.112, "slab_gap_eV": 3.588, "highest_filled_state_shares": {"O": 0.94, "Si": 0.03, "Hf": 0.0, "Ga": 0.02, "Nb": 0.01}, "lowest_empty_state_shares": {"O": 0.32, "Si": 0.0, "Hf": 0.03, "Ga": 0.01, "Nb": 0.63}, "threshold_shift_V": 0.684, "largest_force_left_eV_per_angstrom": 0.117, "dopants": {"Ga": {"effective_coordination_number": 3.96, "oxygen_bond_angstrom": 1.853, "share_of_its_oxygens_on_Si": 0.4, "share_of_its_oxygens_on_Hf": 0.27}, "Nb": {"effective_coordination_number": 4.58, "oxygen_bond_angstrom": 1.922, "share_of_its_oxygens_on_Si": 0.32, "share_of_its_oxygens_on_Hf": 0.37}}, "Si_O_Si_bridges": 43, "oxygens_on_one_Si": 10, "O_O_bonds": 0}, "structure_from_the_learned_potentials": {"cell_angstrom": [10.5, 10.5, 29.0], "elements": "O Si Si Si O O O Si O O O Si Si O Si O Si Si Si O Si O O Si O O O Si Si O O O O O Si O O Si O O Si O O O O Si O O Si O O O O Si O Si O O O Si Si O O Si O O O O O O O O O O O O O O O Hf O O O Hf O O O Hf O O Hf O Hf O O O O Hf O O O Hf O O Hf O O Hf Hf Hf O O O Hf O Hf O O O O O Hf Hf Hf Hf O O O Hf Hf O O Hf O O O Hf Hf Hf O Hf O O O Ga O Nb O Nb O Ga Nb O O Ga O O Nb Ga O O O O O O O O O", "tags": "001111000001101110010001101001100011101001111100110101001111100011011110122121111112121212212111211222211221211221212212121221111222122211212221111111111111111111111111", "positions_angstrom": [[3.377, 3.662, 5.812], [4.443, 4.417, 6.796], [7.068, 6.504, 8.986], [1.627, 10.41, 12.948], [7.166, 7.481, 12.354], [2.709, 4.791, 13.062], [4.053, 10.207, 8.261], [3.452, 9.07, 7.258], [10.32, 10.194, 5.626], [0.429, 7.787, 6.909], [9.6, 4.135, 7.124], [8.146, 8.183, 11.284], [4.673, 10.46, 9.772], [0.727, 4.237, 5.168], [5.057, 7.19, 15.216], [3.564, 1.003, 10.329], [0.663, 7.936, 11.244], [1.226, 7.245, 8.257], [0.24, 4.218, 8.242], [3.727, 7.137, 12.471], [5.361, 7.169, 6.74], [0.87, 9.965, 8.081], [9.397, 2.346, 5.135], [7.004, 6.22, 13.335], [0.781, 1.224, 9.924], [4.699, 8.564, 6.354], [8.366, 1.752, 10.63], [9.644, 3.925, 5.537], [10.428, 0.563, 8.756], [1.507, 9.241, 11.791], [8.992, 10.371, 9.146], [4.219, 6.012, 6.673], [7.773, 5.666, 7.768], [6.551, 6.678, 5.748], [2.151, 1.672, 10.687], [5.062, 3.506, 10.748], [10.041, 3.726, 9.647], [0.819, 9.331, 6.58], [1.768, 1.351, 12.232], [2.749, 7.837, 8.096], [1.814, 3.294, 6.015], [8.079, 7.428, 9.837], [0.428, 10.323, 14.016], [4.154, 5.89, 15.305], [6.036, 5.121, 12.635], [2.782, 5.961, 11.974], [6.019, 4.172, 6.403], [0.948, 5.666, 8.354], [7.754, 0.354, 10.102], [6.224, 0.52, 9.542], [9.992, 1.498, 7.502], [8.45, 5.504, 13.507], [1.41, 1.772, 5.605], [3.742, 4.049, 9.911], [2.364, 9.515, 6.13], [7.235, 5.285, 6.258], [1.266, 6.562, 11.799], [2.409, 3.205, 10.3], [0.652, 7.874, 9.638], [9.061, 3.185, 10.84], [6.237, 4.549, 11.129], [4.112, 3.984, 8.321], [5.928, 7.349, 8.268], [10.37, 1.303, 5.921], [6.148, 5.674, 9.998], [9.765, 3.193, 12.324], [1.483, 3.366, 7.613], [7.674, 9.723, 11.252], [4.737, 9.325, 10.919], [7.789, 4.144, 11.009], [3.334, 5.5, 10.493], [8.346, 4.826, 5.142], [3.473, 9.479, 18.084], [3.499, 5.312, 22.048], [10.498, 0.061, 22.044], [8.66, 1.431, 20.127], [6.997, 7.839, 21.857], [5.268, 6.694, 20.229], [0.404, 4.78, 14.537], [3.483, 8.05, 19.737], [8.69, 3.973, 19.928], [0.021, 1.444, 18.337], [3.523, 6.512, 18.408], [10.498, 3.838, 23.433], [1.762, 9.227, 19.954], [8.747, 2.544, 23.805], [1.679, 5.662, 16.401], [1.748, 1.174, 22.327], [1.804, 1.478, 20.209], [5.247, 7.796, 23.813], [3.499, 3.836, 23.43], [0.122, 9.407, 18.014], [5.25, 1.173, 22.327], [7.0, 4.166, 17.985], [1.684, 6.704, 20.176], [2.75, 3.125, 15.356], [3.497, 2.585, 21.844], [8.818, 0.165, 18.348], [7.161, 1.626, 17.924], [1.752, 4.984, 23.864], [3.498, 0.058, 22.041], [8.748, 6.43, 22.344], [1.747, 2.544, 23.798], [8.463, 2.87, 15.198], [1.68, 5.484, 18.43], [8.748, 10.241, 23.861], [10.499, 5.314, 22.052], [7.04, 8.112, 19.724], [10.497, 9.093, 23.44], [1.728, 0.209, 18.517], [3.86, 3.968, 17.87], [5.248, 2.543, 23.799], [10.491, 2.589, 21.846], [8.756, 5.438, 18.396], [5.249, 4.983, 23.863], [0.014, 8.076, 19.725], [10.489, 7.84, 21.858], [8.745, 7.798, 23.819], [0.004, 6.746, 18.177], [6.997, 2.587, 21.845], [6.96, 6.677, 18.301], [8.748, 1.177, 22.33], [7.062, 2.807, 19.723], [5.25, 6.425, 22.341], [7.0, 3.836, 23.432], [5.335, 1.404, 20.035], [3.424, 1.555, 18.239], [6.539, 6.692, 14.79], [5.271, 0.077, 18.409], [3.498, 9.092, 23.436], [7.0, 5.312, 22.049], [1.749, 10.239, 23.858], [0.015, 2.866, 19.736], [5.247, 10.239, 23.859], [1.745, 7.797, 23.811], [8.75, 4.985, 23.865], [5.294, 5.482, 18.578], [3.552, 2.864, 19.778], [6.998, 9.091, 23.439], [1.906, 3.986, 19.84], [1.748, 6.426, 22.341], [6.999, 0.059, 22.044], [3.496, 7.837, 21.856], [8.78, 6.73, 20.16], [7.259, 2.952, 16.546], [8.824, 9.239, 19.848], [9.382, 3.998, 14.012], [4.766, 8.569, 14.309], [4.002, 2.508, 16.475], [7.003, 9.587, 18.2], [10.46, 6.224, 15.964], [3.522, 9.398, 15.812], [8.92, 5.368, 16.399], [1.868, 0.186, 16.404], [4.088, 8.869, 12.546], [9.663, 8.101, 11.803], [5.31, 4.008, 19.983], [0.182, 9.618, 15.794], [2.598, 4.976, 14.864], [4.854, 8.097, 16.572], [0.012, 4.242, 18.28], [9.168, 0.04, 16.298], [3.06, 10.084, 13.679], [2.09, 8.35, 15.683], [5.209, 9.177, 19.907], [10.037, 7.92, 15.447], [4.663, 0.6, 16.342], [5.593, 3.117, 15.811]]}, "structure_after_r2SCAN": {"cell_angstrom": [10.5, 10.5, 29.0], "elements": "O Si Si Si O O O Si O O O Si Si O Si O Si Si Si O Si O O Si O O O Si Si O O O O O Si O O Si O O Si O O O O Si O O Si O O O O Si O Si O O O Si Si O O Si O O O O O O O O O O O O O O O Hf O O O Hf O O O Hf O O Hf O Hf O O O O Hf O O O Hf O O Hf O O Hf Hf Hf O O O Hf O Hf O O O O O Hf Hf Hf Hf O O O Hf Hf O O Hf O O O Hf Hf Hf O Hf O O O Ga O Nb O Nb O Ga Nb O O Ga O O Nb Ga O O O O O O O O O", "tags": "001111000001101110010001101001100011101001111100110101001111100011011110122121111112121212212111211222211221211221212212121221111222122211212221111111111111111111111111", "positions_angstrom": [[3.377, 3.662, 5.812], [4.443, 4.417, 6.796], [7.097, 6.533, 8.977], [1.881, 10.348, 12.874], [7.316, 7.412, 12.293], [2.98, 4.729, 12.896], [4.053, 10.207, 8.261], [3.452, 9.07, 7.258], [10.32, 10.194, 5.626], [0.429, 7.787, 6.909], [9.6, 4.135, 7.124], [8.248, 8.189, 11.235], [4.737, 10.47, 9.724], [0.727, 4.237, 5.168], [5.431, 7.126, 15.116], [3.64, 1.004, 10.312], [0.76, 7.932, 11.24], [1.226, 7.245, 8.257], [0.24, 4.218, 8.242], [3.836, 7.117, 12.402], [5.361, 7.169, 6.74], [0.87, 9.965, 8.081], [9.397, 2.346, 5.135], [7.268, 6.145, 13.274], [0.83, 1.213, 9.914], [4.699, 8.564, 6.354], [8.424, 1.716, 10.66], [9.644, 3.925, 5.537], [10.428, 0.563, 8.756], [1.668, 9.214, 11.716], [9.015, 10.352, 9.151], [4.219, 6.012, 6.673], [7.773, 5.666, 7.768], [6.551, 6.678, 5.748], [2.216, 1.666, 10.655], [5.095, 3.561, 10.752], [10.074, 3.702, 9.637], [0.819, 9.331, 6.58], [1.915, 1.315, 12.214], [2.749, 7.837, 8.096], [1.814, 3.294, 6.015], [8.153, 7.467, 9.775], [0.728, 10.229, 13.982], [4.555, 5.806, 15.163], [6.201, 5.084, 12.666], [2.882, 5.967, 11.887], [6.019, 4.172, 6.403], [0.948, 5.666, 8.354], [7.786, 0.347, 10.101], [6.279, 0.548, 9.506], [9.992, 1.498, 7.502], [8.703, 5.416, 13.384], [1.41, 1.772, 5.605], [3.774, 4.069, 9.9], [2.364, 9.515, 6.13], [7.235, 5.285, 6.258], [1.352, 6.559, 11.828], [2.46, 3.206, 10.303], [0.68, 7.86, 9.645], [9.117, 3.155, 10.831], [6.306, 4.558, 11.13], [4.112, 3.984, 8.321], [5.928, 7.349, 8.268], [10.37, 1.303, 5.921], [6.226, 5.732, 10.053], [9.9, 3.163, 12.266], [1.483, 3.366, 7.613], [7.702, 9.707, 11.243], [4.86, 9.292, 10.81], [7.835, 4.096, 10.967], [3.343, 5.549, 10.374], [8.346, 4.826, 5.142], [3.9, 9.367, 17.962], [3.993, 5.168, 21.877], [10.992, -0.083, 21.874], [9.125, 1.284, 19.979], [7.492, 7.696, 21.687], [5.765, 6.549, 20.056], [0.78, 4.749, 14.329], [3.943, 7.913, 19.568], [9.169, 3.824, 19.742], [0.477, 1.306, 18.195], [4.006, 6.37, 18.25], [10.993, 3.694, 23.263], [2.22, 9.081, 19.817], [9.241, 2.4, 23.634], [2.132, 5.494, 16.238], [2.242, 1.031, 22.157], [2.288, 1.344, 20.048], [5.742, 7.653, 23.642], [3.993, 3.693, 23.26], [0.575, 9.274, 17.891], [5.744, 1.03, 22.157], [7.473, 4.009, 17.82], [2.159, 6.557, 20.003], [3.198, 3.016, 15.179], [3.991, 2.442, 21.673], [9.264, 0.014, 18.236], [7.584, 1.459, 17.792], [2.246, 4.841, 23.694], [3.992, -0.085, 21.871], [9.242, 6.286, 22.174], [2.242, 2.4, 23.628], [8.913, 2.705, 15.108], [2.162, 5.34, 18.261], [9.243, 10.097, 23.691], [10.993, 5.17, 21.881], [7.507, 7.952, 19.554], [10.992, 8.95, 23.269], [2.186, 0.076, 18.382], [4.34, 3.828, 17.708], [5.742, 2.399, 23.629], [10.985, 2.446, 21.676], [9.238, 5.278, 18.211], [5.743, 4.84, 23.692], [0.481, 7.918, 19.559], [10.984, 7.697, 21.688], [9.24, 7.654, 23.649], [0.476, 6.602, 17.995], [7.491, 2.444, 21.674], [7.443, 6.524, 18.124], [9.242, 1.033, 22.159], [7.532, 2.664, 19.566], [5.745, 6.282, 22.17], [7.494, 3.692, 23.262], [5.803, 1.254, 19.873], [3.882, 1.428, 18.074], [6.93, 6.652, 14.759], [5.734, -0.078, 18.239], [3.993, 8.949, 23.266], [7.494, 5.169, 21.879], [2.244, 10.096, 23.688], [0.504, 2.732, 19.568], [5.741, 10.095, 23.689], [2.24, 7.654, 23.641], [9.244, 4.842, 23.695], [5.776, 5.336, 18.407], [4.043, 2.727, 19.609], [7.493, 8.948, 23.268], [2.398, 3.847, 19.668], [2.243, 6.283, 22.171], [7.493, -0.085, 21.874], [3.99, 7.693, 21.686], [9.268, 6.563, 19.986], [7.686, 2.762, 16.408], [9.289, 9.076, 19.718], [9.696, 3.972, 13.97], [5.083, 8.465, 14.173], [4.435, 2.377, 16.3], [7.466, 9.426, 18.066], [10.931, 6.09, 15.772], [3.875, 9.316, 15.676], [9.398, 5.185, 16.201], [2.273, 0.092, 16.271], [4.349, 8.793, 12.445], [9.76, 8.152, 11.782], [5.798, 3.871, 19.824], [0.558, 9.476, 15.717], [3.035, 4.861, 14.686], [5.242, 8.046, 16.452], [0.499, 4.098, 18.112], [9.533, -0.119, 16.212], [3.335, 10.008, 13.572], [2.463, 8.227, 15.66], [5.668, 9.029, 19.736], [10.442, 7.784, 15.332], [5.073, 0.465, 16.176], [6.036, 2.975, 15.66]]}, "run_times": ["melt and quench of 2 cells with the learned potential PET-MAD, 64 runs (168 atoms): 3,096 to 5,842 s each on 4 vCPUs (AMD EPYC, Intel Xeon).", "r²SCAN relaxation, 127 runs (168 atoms): 116 to 860 s each on 16 vCPUs (AMD EPYC, Intel Xeon).", "HSE06 single point, 4 runs (168 atoms): 423 to 811 s each on 16 vCPUs (AMD EPYC, Intel Xeon)."]}